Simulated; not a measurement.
{"formula": "C12H12CoN10O2", "space_group": "Aea2", "property": "band gap and magnetic moments under pressure", "method": {"name": "r²SCAN+rVV10, from cells of slightly less and more volume with the shape and atoms relaxed, at 0 K", "program": "dft", "known_error": "In our tests of r²SCAN on nine mostly stiff crystals without moments, the gap's dE/d ln V was on average 1.0 eV from the measured one and its dE/dP 7 meV per GPa, though a soft crystal's error per GPa can be many times that, and those tests say nothing of a magnet's slopes."}, "notes": ["Its molecules, chains or layers are only weakly bound to one another, so the modulus, and any slope per GPa, is rough.", "The remaining notes are on the crystal's structure and ground state.", "Without a U, the gap in r²SCAN+rVV10 of a compound with moments on an open d shell can be several times too narrow.", "r²SCAN+rVV10 can choose the wrong magnetic order, or give one to a crystal that really has none."], "caution": "Some of these results are doubtful; see the notes after them.", "values": {"gap_slope_with_pressure_meV_per_GPa": -71.0, "gap_slope_with_log_volume_eV": 1.69, "least_direct_gap_slope_with_log_volume_eV": 1.55, "log_moment_slope_with_log_volume": -0.11, "hydrostatic_bulk_modulus_GPa": 23.7}, "structure": {"cell": {"a": 12.401, "b": 15.98, "c": 7.363}, "sites": [["Co", "4a", 0, 0, 0.0064], ["C", "8b", 0.0278, 0.1857, 0.1044], ["C", "8b", 0.0693, 0.2661, 0.0997], ["C", "8b", 0.1449, 0.1404, 0.8836], ["C", "8b", 0.1559, 0.2827, 0.984], ["C", "8b", 0.1935, 0.2181, 0.8737], ["C", "8b", 0.2124, 0.3625, 0.9909], ["O", "4a", 0, 0, 0.2916], ["O", "4a", 0, 0, 0.7323], ["N", "8b", 0.064, 0.1235, 0.999], ["N", "8b", 0.1595, 0.4488, 0.5075], ["N", "8b", 0.1696, 0.4363, 0.0422], ["N", "8b", 0.1816, 0.3693, 0.4661], ["N", "8b", 0.2481, 0.4894, 0.5521], ["H", "8b", 0.0368, 0.33, 0.6969], ["H", "8b", 0.0567, 0.4733, 0.1576], ["H", "8b", 0.0392, 0.3134, 0.1918], ["H", "8b", 0.0585, 0.4807, 0.8693], ["H", "8b", 0.1721, 0.0897, 0.7976], ["H", "8b", 0.2608, 0.2279, 0.783]], "relaxed_in": "r²SCAN+rVV10", "starting_structure": "a measured one from the Crystallography Open Database"}, "ground_state": {"method": "r²SCAN+rVV10", "program": "dft", "energy_above_hull_meV_per_atom": 240, "band_gap_eV": 1.59, "magnetic_order": "ferromagnetic", "kind_of_order_is_decided_in_this_method": false}, "notes_on_the_results": {"notes": ["With 2% less and more volume (steps of 0.02 in ln V), and the shape and atoms relaxed, in the same magnetic order, the pressure changes by +0.52 and −0.43 GPa, which is a bulk modulus of 23.7 GPa. Each 1% of volume changes a by 0.07%, b by 0.08% and c by 0.85%.", "The r²SCAN+rVV10 gap changes by −35 meV when squeezed and by +32 meV when stretched, so dE/d ln V is 1.69 eV and dE/dP is −71.0 meV per GPa.", "The least direct gap changes by −32 meV when squeezed and by +30 meV when stretched, so its dE/d ln V is 1.55 eV and its dE/dP is −65.4 meV per GPa.", "The integral of the spin density's size, which is 0.09 μB per atom, changes by +0.22% when squeezed and by −0.20% when stretched, so d ln m/d ln V is −0.11. The net moment doesn't change.", "Its elastic constants didn't settle whether the structure is mechanically stable, and these results are for it with its symmetry kept.", "The remaining notes are on the crystal's structure and ground state.", "The magnetic order is undecided, since the lowest states are too close to rank with confidence. The spins lie 7.2 Å or more apart and hardly couple, so they would be paramagnetic at all but the lowest temperatures.", "The gap depends on the order: in r²SCAN+rVV10 and on the same k-points, another state, with opposed spins and no net moment, has a gap that is 0.05 eV wider."]}, "run_times": {"this_property": ["r²SCAN+rVV10 relaxation in a fixed cell, 6 runs (74 atoms, 75 k-points, spin-polarised): from 2.5 min (1 step) to 12 min (9 steps) on 16 vCPUs, summing to 36 min.", "r²SCAN+rVV10 single point with band energies, 3 runs (74 atoms, 75 k-points, bands at 17 k-points, spin-polarised): 34 s to 2.1 min each on 16 vCPUs, summing to 3.9 min.", "Together these used 11 vCPU-hours."]}}